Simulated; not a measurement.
{"series": "Core levels after a step on AlN(10-10), with one NH₂ on each top Al and one H on each top N: first AlL₃ binds at N–H and loses L as HL; and in this step the grafted group loses L as HL to another N–H", "what_changes": "the ligand L", "about": "These values are gathered from the members' own records, and the series may have further members that aren't given here. A pair of members is compared in the methods that have both. The methods disagree on it if two put it in opposite orders, each by more than any stated margin, and it's otherwise too close to tell if one is within that margin. Signs are counted likewise. A percentage is null where the mean size is within the margin. Agreement between methods doesn't show that they're right.", "quantities": [{"quantity": "Al 2p3/2 binding energy from the clean face's vacuum level, in eV", "methods_and_checks": ["Plane-wave PAW DFT in VASP 6.6.1, as the difference of total energies with and without a core hole, corrected on a surface for the hole's periodic images. Each functional takes the same structure, which r²SCAN+rVV10 in our DFT code relaxed, mostly from a learned potential's proposal. Each element's binding energies are tied to one measured line, so the functionals' agreement on their size shows little, and it's their changes between members that test them. The runs have a frozen core, and on our test molecules r²SCAN's 2p shifts of Al, Si, P and S were on average 6 to 7% larger than all-electron PySCF's, by up to 0.6 eV, and some metals' were off by as large a share or more. A small shift whose initial- and final-state parts nearly cancel can be off by a larger one. A member with unlike atoms of an element gives the sort that its note names. Unless the quantity names an element, that atom can be of another element from one member to the next, as the one that binds comes first. Outside metals each face has its own zero, its vacuum level, so a change of binding energy between faces includes that of their potentials, and spectra wouldn't show it as it stands. Members can differ in their site and coverage, and their own records have the known errors."], "members": [{"member": "Et", "note": "2p3/2 of Al in C2H5Al, bonded to C, and to 3 N of the surface; its sort is unchecked against measurements", "r²SCAN": 77.47, "HSE06": 77.41, "PBEsol": 77.29}, {"member": "Me", "note": "2p3/2 of Al in CH3Al, bonded to C, and to 3 N of the surface; its sort is unchecked against measurements", "r²SCAN": 77.57, "HSE06": 77.51, "PBEsol": 77.39}], "agreement": {"margin": 0.1, "all methods": {"on_each_member's_sign": {"agree": 2, "disagree": 0}, "on_each_pair's_order": {"agree": 0, "disagree": 0, "too_close_to_tell": 1}}, "HSE06 against r²SCAN": {"on_each_member's_sign": {"agree": 2, "disagree": 0}, "on_each_pair's_order": {"agree": 0, "disagree": 0, "too_close_to_tell": 1}, "mean_difference": -0.06, "mean_absolute_difference_as_percent_of_the_mean_size": 0.1, "mean_absolute_difference_in_changes_between_members_as_percent_of_their_mean_size": null}, "PBEsol against r²SCAN": {"on_each_member's_sign": {"agree": 2, "disagree": 0}, "on_each_pair's_order": {"agree": 0, "disagree": 0, "too_close_to_tell": 1}, "mean_difference": -0.18, "mean_absolute_difference_as_percent_of_the_mean_size": 0.2, "mean_absolute_difference_in_changes_between_members_as_percent_of_their_mean_size": null}}}, {"quantity": "C 1s binding energy from the clean face's vacuum level, in eV", "methods_and_checks": ["Plane-wave PAW DFT in VASP 6.6.1, as the difference of total energies with and without a core hole, corrected on a surface for the hole's periodic images. Each functional takes the same structure, which r²SCAN+rVV10 in our DFT code relaxed, mostly from a learned potential's proposal. Each element's binding energies are tied to one measured line, so the functionals' agreement on their size shows little, and it's their changes between members that test them. The runs have a frozen core, and on our test molecules r²SCAN's 2p shifts of Al, Si, P and S were on average 6 to 7% larger than all-electron PySCF's, by up to 0.6 eV, and some metals' were off by as large a share or more. A small shift whose initial- and final-state parts nearly cancel can be off by a larger one. A member with unlike atoms of an element gives the sort that its note names. Unless the quantity names an element, that atom can be of another element from one member to the next, as the one that binds comes first. Outside metals each face has its own zero, its vacuum level, so a change of binding energy between faces includes that of their potentials, and spectra wouldn't show it as it stands. Members can differ in their site and coverage, and their own records have the known errors."], "members": [{"member": "Et", "note": "1s of C in C2H5Al, bonded to 2 H, C and Al; its sort is unchecked against measurements", "r²SCAN": 287.94, "HSE06": 287.99, "PBEsol": 288.01}, {"member": "Me", "note": "1s of C in CH3Al, bonded to 3 H and Al; its sort is unchecked against measurements", "r²SCAN": 287.95, "HSE06": 287.99, "PBEsol": 287.98}], "agreement": {"margin": 0.1, "all methods": {"on_each_member's_sign": {"agree": 2, "disagree": 0}, "on_each_pair's_order": {"agree": 0, "disagree": 0, "too_close_to_tell": 1}}, "HSE06 against r²SCAN": {"on_each_member's_sign": {"agree": 2, "disagree": 0}, "on_each_pair's_order": {"agree": 0, "disagree": 0, "too_close_to_tell": 1}, "mean_difference": 0.045, "mean_absolute_difference_as_percent_of_the_mean_size": 0.0, "mean_absolute_difference_in_changes_between_members_as_percent_of_their_mean_size": null}, "PBEsol against r²SCAN": {"on_each_member's_sign": {"agree": 2, "disagree": 0}, "on_each_pair's_order": {"agree": 0, "disagree": 0, "too_close_to_tell": 1}, "mean_difference": 0.05, "mean_absolute_difference_as_percent_of_the_mean_size": 0.0, "mean_absolute_difference_in_changes_between_members_as_percent_of_their_mean_size": null}}}, {"quantity": "shift from the substrate's own line, of a surface atom that the species has changed, in eV", "methods_and_checks": ["Plane-wave PAW DFT in VASP 6.6.1, as the difference of total energies with and without a core hole, corrected on a surface for the hole's periodic images. Each functional takes the same structure, which r²SCAN+rVV10 in our DFT code relaxed, mostly from a learned potential's proposal. Each element's binding energies are tied to one measured line, so the functionals' agreement on their size shows little, and it's their changes between members that test them. The runs have a frozen core, and on our test molecules r²SCAN's 2p shifts of Al, Si, P and S were on average 6 to 7% larger than all-electron PySCF's, by up to 0.6 eV, and some metals' were off by as large a share or more. A small shift whose initial- and final-state parts nearly cancel can be off by a larger one. A member with unlike atoms of an element gives the sort that its note names. Unless the quantity names an element, that atom can be of another element from one member to the next, as the one that binds comes first. Outside metals each face has its own zero, its vacuum level, so a change of binding energy between faces includes that of their potentials, and spectra wouldn't show it as it stands. Members can differ in their site and coverage, and their own records have the known errors."], "members": [{"member": "Et", "note": "1s of surface N bonded to 2 H and Al, and to Al of the species; its sort is unchecked against measurements", "r²SCAN": 2.02, "HSE06": 1.98, "PBEsol": 1.87}, {"member": "Me", "note": "1s of surface N bonded to 2 H and Al, and to Al of the species; its sort is unchecked against measurements", "r²SCAN": 2.06, "HSE06": 2.03, "PBEsol": 1.91}], "agreement": {"margin": 0.1, "all methods": {"on_each_member's_sign": {"agree": 2, "disagree": 0}, "on_each_pair's_order": {"agree": 0, "disagree": 0, "too_close_to_tell": 1}}, "HSE06 against r²SCAN": {"on_each_member's_sign": {"agree": 2, "disagree": 0}, "on_each_pair's_order": {"agree": 0, "disagree": 0, "too_close_to_tell": 1}, "mean_difference": -0.035, "mean_absolute_difference_as_percent_of_the_mean_size": 1.7, "mean_absolute_difference_in_changes_between_members_as_percent_of_their_mean_size": null}, "PBEsol against r²SCAN": {"on_each_member's_sign": {"agree": 2, "disagree": 0}, "on_each_pair's_order": {"agree": 0, "disagree": 0, "too_close_to_tell": 1}, "mean_difference": -0.15, "mean_absolute_difference_as_percent_of_the_mean_size": 7.4, "mean_absolute_difference_in_changes_between_members_as_percent_of_their_mean_size": null}}}]}